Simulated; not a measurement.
{"film": "amorphous Al–Sn–Zn oxide (Al:Sn:Zn = 1:2:4)", "defect": "one added H", "series": "Added H atoms in amorphous Al–Sn–Zn oxide (Al:Sn:Zn = 1:2:4), from site to site", "method": "Plane-wave PAW DFT in our DFT code, at the one k-point (¼, ¼, ¼) and at the film's own fixed lattice. r²SCAN found the structures, with the middle of a smooth cutoff at 330 eV in the searches and then at 540 eV. HSE06, DD-PBE0 and HISS are single points at those structures, at 510 eV. DD-PBE0 has 1/ε∞ = 0.287 of exact exchange, by the film's calculated ε∞, and HISS is a double range-separated hybrid. An even number of electrons was relaxed without spin, and then tested for a lower magnetic state in r²SCAN, but in the hybrids only at saddles with a narrow gap. \"HSE06, relaxed\" is no single point, but has each structure converged again in HSE06. At each charge DFT relaxed starting structures about the site, and for a full shell that stayed there a learned potential proposed more. The lowest form at the site was taken, which needn't be the lowest in the cell. Where hops were searched, it then settled, step by step, into any lower minimum that it reaches with its electrons kept, either over less than 0.2 eV or, if that minimum is no hop away, by a way no higher than its lowest hop. Values are for the settled form unless they say otherwise. H was searched throughout one sphere, of radius 3.5 Å about an O, so its forms lie at different places. At +1 it's a hydroxyl. At −1 it was searched as H⁻ on metal, and separately as a hydroxyl beside two electrons that metals trap within 4.2 Å of the H, and a level takes the lower of those in each method unless it says otherwise. That second search mostly began by drawing two metals together as the O between them made way, or by making room for a lone pair on any Sn, Sb or Ge. It had no learned potential, hops or settling, so how fast its form arises is unknown, and charge 0 wasn't started from it. A hop moves an O or H by over 1.5 Å to another site, or changes what an H is bonded to. It keeps any trapped electrons at every minimum and saddle on its way, and in r²SCAN has a barrier back of at least 0.15 eV. Its barrier is r²SCAN's highest saddle over the start, with no zero-point energy or correction for images. Where it has several, those within 0.1 eV of that one were tested too, and some lower ones, as where its prefactor is large. Its rate adds the waiting time over any of them that lengthens the wait by a quarter or more in some method. An untested one may still be the slowest. A rate is along that one way, and counts no time in any minimum but the start. A hop's end may fall further. A single hop may be undone, so these aren't the activation energies of diffusion. Climbing-image nudged elastic bands (NEBs) ran towards the likeliest neighbouring minima. A saddle was sought at each hump, and any that converged was relaxed down both sides, until saddles, or NEBs with no hump, joined the two ends, or a few rounds had run. The lowest hops found are given, with each sort of end in turn. Rates are from harmonic transition-state theory with quantum modes and no thermal expansion, times Skodje and Truhlar's tunnelling factor for a parabolic barrier. A prefactor is one saddle's rate divided by exp(−barrier/kT), so it includes the zero-point energy, which the barrier leaves out. Every method's rate has r²SCAN's prefactor, in which any other mode within 15 cm⁻¹ of zero counts as 15. The modes are the whole cell's, at the lower cutoff. Structures and charges are r²SCAN's. A metal counts as bonded to O and to H within 2.35 and 2.2 Å for Al, 2.6 and 2.35 Å for Sn and 2.5 and 2.25 Å for Zn. A bond to O is broken or made if it passes that by 0.15 Å on both sides. Coordinates are in Å from the O, the vacant site, the H or the middle of two H.", "film's_making": "The film is modelled by 6 cubic and periodic cells of 165 atoms, with no surface and no hydrogen of their own. They're fully oxidised (Al at +3, Sn at +4, Zn at +2), so no cation dopes them, and they have no carriers. A learned potential cooled each from a melt, at 30 K/ps from 1,900 to 700 K, at no pressure. Its cations began mixed at random, and cells so small can't show whether they would separate. r²SCAN relaxed the cells to zero pressure, though a cube keeps a shear stress, mostly of 1 to 2 GPa, and aged them: it put a vacancy (neutral, and +2) or a proton at each O, or a hydride beside each metal atom, relaxed, undid that and relaxed again, and kept forms that were over 0.04 eV lower with no O–O or metal–metal bond. A wider search can still find lower ones. A sputtered or ALD film isn't made so, and its structure may differ.", "known_errors": "A random sample of defects was repeated, across some tens of amorphous oxides of In or Sn with various other cations. At the same structures, 55 r²SCAN barriers differed in VASP by 0.04 eV (root mean square; 5% of their mean). Against the RPA at the same structures, 227 barriers differed by 14% of their mean in r²SCAN, 8% in HSE06, 7% in DD-PBE0 and 18% in HISS (root mean squares). On average r²SCAN's were 7% lower, and HISS's 7% higher. The following tests are of the same methods in amorphous In–Ga–Zn oxides, and not in this film. At 34 sites r²SCAN's search was repeated with twice the effort and another seed. Of their 50 lowest barriers, 37 stayed within 0.05 eV. The rest moved by a median of 24%, and three several-fold, mostly as the defect began in another form. At the full cutoff and with opposite finite differences, 12 hops' r²SCAN prefactors moved by 0.08 of a decade (root mean square; 20%), but the harmonic approximation itself wasn't tested. Converged again in cells eight times as large, in r²SCAN at the lower cutoff, 61 barriers moved by 0.10 eV (root mean square; 12% of their mean), and most where the defect rearranges the film widely. Nine more had saddles whose filled level lay over r²SCAN's conduction edge or within 0.3 eV of it, and at least four of those ionised. Even with their electrons kept at the defect, the nine fell by 25% on average (17% in HSE06 at those structures), and two by over 75%. ", "lab_check": "Nothing that this method gives for defects in this film has been checked against measurements. Against six measured amorphous oxides with Sn or Mg, HSE06's gaps were on average 31% too narrow, and HISS's and DD-PBE0's 12 and 15% off (root mean squares). What follows is of the same method in oxides of In, Ga and Zn alone. We found no measurement of single hops in a film, or of H⁻'s, so only H⁺'s long-range diffusion was tested. For H⁺ in crystalline In₂O₃, HSE06's diffusivity at 450 °C was 6 times the measured one, within our bar of 30 times, but its activation energy was 44% (0.21 eV) too high, which misses our bar of 25%. In amorphous InGaZnO₄, HSE06's diffusivity (a geometric mean of eight cells) was off from four measured ones by a factor of 12 (from the logarithms' root mean square), within the bar of 30, being about 12 times too low at 100 °C and 19 times too high at 400. Its activation energy was 54% (0.44 eV) over the slope through those four, which misses the bar of 25%, and the other methods' were 46 to 68% over. The search was widened after the first comparison, in which HSE06 had a factor of 14 and 61%. The four are from one study, by way of a later paper's figure, of films rich in H whose ratio we took to be 1:1:1, and don't lie on one line: deuterium's slope up to 200 °C is 0.89 eV, and H's from 300 °C is 1.29. In crystalline ZnO, where we set no bar as measured slopes disagree, HSE06's diffusivity at 300 °C was about 85 times two measured ones, which traps may lower. Models of films' anneals and transistors' drift that were built on like calculations have missed their tests against measurements.", "cell": {"atoms": "Al10 Sn20 Zn40 O95", "side_Å": 12.73, "film's_density_g/cm³": 5.56}, "site": "cell 2, site 76, an O that was chosen at random, apart from its cell's others", "charges": [{"charge": "+1", "start": {"hydrogen_is": "a hydroxyl", "hydrogen": [{"nearest_O_Å": 0.969, "next_O_Å": 2.14, "between_those_O_Å": 2.76, "nearest_O's_metals": "Zn at 1.95 Å (4 O), Zn at 2.00 Å (4 O)", "Bader_charge_e": 0.59}]}, "search": "14 relaxations at neighbouring places, 36 NEBs and 43 saddles", "hops": [{"hop": "the proton moves to another O", "saddles_on_the_way": 1, "H_moves_Å": [1.5], "film's_change": {"furthest_move": "Zn by 0.43 Å", "bonds_made": "1 Al–O"}, "saddle": {"its_unstable_mode_moves_most": "H", "hydrogen": [{"nearest_O_Å": 1.196, "next_O_Å": 1.26, "between_those_O_Å": 2.34, "nearest_O's_metals": "Al at 1.80 Å (5 O), Sn at 2.05 Å (6 O)", "Bader_charge_e": 0.61}], "atoms_within_3.5_Å_of_the_moving_H_xyz": "H 0.00 0.00 0.00; O -0.80 0.61 0.65; O 0.66 0.01 -1.08; Al -0.49 1.76 -0.70; Zn 2.46 -0.75 -1.21; Zn -0.06 -0.41 -2.84; Sn -0.45 1.08 2.62; O 1.44 1.62 1.94; O -1.20 1.39 -2.39; O 0.90 2.87 -0.44; Sn -2.31 -2.02 -0.74; O -2.37 -1.84 1.24; O -0.71 -3.20 -0.64; O -3.29 -0.24 -0.77; O -0.22 -0.85 3.37; O -1.84 -1.33 -2.66", "imaginary_wavenumber_cm⁻¹": 1057}, "end": {"hydrogen_is": "a hydroxyl", "hydrogen": [{"nearest_O_Å": 0.969, "next_O_Å": 2.24, "between_those_O_Å": 2.59, "nearest_O's_metals": "Al at 1.85 Å (5 O), Sn at 2.10 Å (6 O)", "Bader_charge_e": 0.59}]}, "end_over_the_start_eV": {"r²SCAN": 0.08, "HSE06": 0.08, "DD-PBE0": 0.08, "HISS": 0.06, "HSE06, relaxed": 0.08}, "barrier_eV": {"HSE06": 0.43, "DD-PBE0": 0.46, "HISS": 0.51, "HSE06, relaxed": 0.43}, "barrier's_range_across_methods": {"eV": 0.08, "percent_of_their_mean": 18}, "repeats": [{"method": "Exact exchange with RPA correlation in our DFT code, on r²SCAN's orbitals, with a screening cutoff of 200 eV and at the same k-point and structures. The program warns of so coarse a mesh, but in one InGaZnO₄ cell a 2×2×2 one moved a level and two barriers by under 0.01 eV (about 1% of a barrier).", "barrier_eV": 0.55}], "zero-point_change_eV": -0.11, "rates": {"100 °C": {"prefactor_THz": 120.0, "log10_of_the_rate_per_second": {"r²SCAN": 8.3, "HSE06": 8.2, "DD-PBE0": 7.9, "HISS": 7.1, "HSE06, relaxed": 8.2}, "range_in_decades": 1.1, "H's_rate_over_D's": 5.2}, "250 °C": {"prefactor_THz": 31.0, "log10_of_the_rate_per_second": {"r²SCAN": 9.3, "HSE06": 9.3, "DD-PBE0": 9.1, "HISS": 8.5, "HSE06, relaxed": 9.3}, "range_in_decades": 0.8, "H's_rate_over_D's": 3.1}, "400 °C": {"prefactor_THz": 16.0, "log10_of_the_rate_per_second": {"r²SCAN": 10.0, "HSE06": 9.9, "DD-PBE0": 9.8, "HISS": 9.3, "HSE06, relaxed": 9.9}, "range_in_decades": 0.6, "H's_rate_over_D's": 2.5}}}, {"hop": "the proton moves to another O", "saddles_on_the_way": 1, "H_moves_Å": [2.27], "film's_change": {"furthest_move": "Zn by 1.23 Å", "move_over_0.5_Å": "1 Zn", "bonds_broken": "2 Zn–O", "bonds_made": "1 Al–O and 3 Zn–O"}, "saddle": {"its_unstable_mode_moves_most": "O", "hydrogen": [{"nearest_O_Å": 1.034, "next_O_Å": 1.66, "between_those_O_Å": 2.65, "nearest_O's_metals": "Zn at 1.98 Å (4 O), Sn at 2.06 Å (5 O), Zn at 2.38 Å (5 O)", "Bader_charge_e": 0.63}], "moving_O's_metals": "Zn at 1.89 Å (4 O), Zn at 1.91 Å (4 O)", "atoms_within_3.5_Å_of_the_moving_O_xyz": "O 0.00 0.00 0.00; H -0.44 -1.59 0.17; Zn -0.59 0.09 -1.79; Zn 1.88 -0.34 -0.14; Al -1.08 2.15 0.55; O -1.05 -2.40 0.42; O -1.70 1.86 -1.19; O -1.68 1.28 1.96; O -2.47 -0.83 -1.57; O 2.04 -2.24 0.31; O 2.83 0.82 -1.32; O 0.42 3.13 0.72; Sn -2.89 -1.47 0.34; O 0.44 0.09 -3.41; Zn -0.82 -1.92 2.74", "imaginary_wavenumber_cm⁻¹": 184}, "end": {"hydrogen_is": "a hydroxyl", "hydrogen": [{"nearest_O_Å": 0.994, "next_O_Å": 1.87, "between_those_O_Å": 2.8, "nearest_O's_metals": "Zn at 1.96 Å (4 O), Sn at 2.08 Å (5 O)", "Bader_charge_e": 0.64}]}, "end_over_the_start_eV": {"r²SCAN": 0.59, "HSE06": 0.58, "DD-PBE0": 0.6, "HISS": 0.65, "HSE06, relaxed": 0.57}, "barrier_eV": {"HSE06": 0.93, "DD-PBE0": 0.96, "HISS": 1.07, "HSE06, relaxed": 0.93}, "barrier's_range_across_methods": {"eV": 0.16, "percent_of_their_mean": 16}, "zero-point_change_eV": -0.07, "rates": {"100 °C": {"prefactor_THz": 36.0, "log10_of_the_rate_per_second": {"r²SCAN": 1.2, "HSE06": 1.0, "DD-PBE0": 0.6, "HISS": -0.9, "HSE06, relaxed": 1.1}, "range_in_decades": 2.1, "H's_rate_over_D's": 1.5}, "250 °C": {"prefactor_THz": 21.0, "log10_of_the_rate_per_second": {"r²SCAN": 4.5, "HSE06": 4.4, "DD-PBE0": 4.1, "HISS": 3.0, "HSE06, relaxed": 4.4}, "range_in_decades": 1.5, "H's_rate_over_D's": 1.4}, "400 °C": {"prefactor_THz": 16.0, "log10_of_the_rate_per_second": {"r²SCAN": 6.4, "HSE06": 6.2, "DD-PBE0": 6.0, "HISS": 5.2, "HSE06, relaxed": 6.3}, "range_in_decades": 1.2, "H's_rate_over_D's": 1.3}}}, {"hop": "the proton moves to another O", "saddles_on_the_way": 1, "H_moves_Å": [2.47], "film's_change": {"furthest_move": "Zn by 0.85 Å", "move_over_0.5_Å": "2 Zn", "bonds_broken": "2 Zn–O", "bonds_made": "1 Al–O and 2 Zn–O"}, "saddle": {"its_unstable_mode_moves_most": "O", "hydrogen": [{"nearest_O_Å": 1.01, "next_O_Å": 1.73, "between_those_O_Å": 2.66, "nearest_O's_metals": "Al at 1.76 Å (4 O), Zn at 1.93 Å (4 O)", "Bader_charge_e": 0.64}], "moving_O's_metals": "Zn at 1.83 Å (3 O), Zn at 1.86 Å (4 O)", "imaginary_wavenumber_cm⁻¹": 94}, "end": {"hydrogen_is": "a hydroxyl", "hydrogen": [{"nearest_O_Å": 0.992, "next_O_Å": 1.8, "between_those_O_Å": 2.78, "nearest_O's_metals": "Al at 1.80 Å (4 O), Zn at 2.00 Å (4 O)", "Bader_charge_e": 0.63}]}, "end_over_the_start_eV": {"r²SCAN": 0.4, "HSE06": 0.4, "DD-PBE0": 0.41, "HISS": 0.44, "HSE06, relaxed": 0.4}, "barrier_eV": {"HSE06": 1.05, "DD-PBE0": 1.07, "HISS": 1.1, "HSE06, relaxed": 1.05}, "barrier's_range_across_methods": {"eV": 0.06, "percent_of_their_mean": 6}, "zero-point_change_eV": -0.02, "rates": {"100 °C": {"prefactor_THz": 7.5, "log10_of_the_rate_per_second": {"r²SCAN": -1.1, "HSE06": -1.4, "DD-PBE0": -1.5, "HISS": -2.0, "HSE06, relaxed": -1.4}, "range_in_decades": 0.9, "H's_rate_over_D's": 1.2}, "250 °C": {"prefactor_THz": 6.3, "log10_of_the_rate_per_second": {"r²SCAN": 2.8, "HSE06": 2.6, "DD-PBE0": 2.5, "HISS": 2.2, "HSE06, relaxed": 2.6}, "range_in_decades": 0.6, "H's_rate_over_D's": 1.2}, "400 °C": {"prefactor_THz": 5.6, "log10_of_the_rate_per_second": {"r²SCAN": 5.0, "HSE06": 4.9, "DD-PBE0": 4.8, "HISS": 4.5, "HSE06, relaxed": 4.8}, "range_in_decades": 0.5, "H's_rate_over_D's": 1.2}}}]}, {"charge": "−1", "start": {"hydrogen_is": "H on metal", "hydrogen": [{"nearest_O_Å": 2.501, "its_metals": "Zn at 1.86 Å (3 O), Sn at 1.88 Å (5 O)", "Bader_charge_e": -0.46}]}, "search": "80 relaxations at neighbouring places, 37 NEBs and 43 saddles", "ionising": "It can give electrons to the conduction band, as it becomes a hydroxyl. In r²SCAN the lowest such way found has its top 1.02 eV over the start. That is only an upper bound, and has no rate, since the band lies well over its true edge at this k-point.", "hops": [{"hop": "H moves among the metals", "saddles_on_the_way": 1, "H_moves_Å": [2.65], "film's_change": {"furthest_move": "Sn by 1.11 Å", "move_over_0.5_Å": "1 Sn and 2 O", "bonds_broken": "1 Sn–O", "bonds_made": "1 Sn–O and 1 Zn–O"}, "saddle": {"its_unstable_mode_moves_most": "H", "hydrogen": [{"nearest_O_Å": 2.153, "its_metals": "Sn at 1.72 Å (4 O)", "Bader_charge_e": -0.31}], "imaginary_wavenumber_cm⁻¹": 139}, "end": {"hydrogen_is": "H on metal", "hydrogen": [{"nearest_O_Å": 2.252, "its_metals": "Sn at 1.70 Å (5 O)", "Bader_charge_e": -0.32}]}, "end_over_the_start_eV": {"r²SCAN": -0.51, "HSE06": -0.65, "DD-PBE0": -0.7, "HISS": -0.85, "HSE06, relaxed": -0.65}, "barrier_eV": {"HSE06": 0.07, "DD-PBE0": 0.03, "HSE06, relaxed": 0.09}, "barrier's_range_across_methods": {"eV": 0.34, "percent_of_their_mean": 646}, "repeats": [{"method": "Exact exchange with RPA correlation in our DFT code, on r²SCAN's orbitals, with a screening cutoff of 200 eV and at the same k-point and structures. The program warns of so coarse a mesh, but in one InGaZnO₄ cell a 2×2×2 one moved a level and two barriers by under 0.01 eV (about 1% of a barrier).", "barrier_eV": 0.07}], "zero-point_change_eV": 0.04, "rates": {"100 °C": {"prefactor_THz": 0.59, "log10_of_the_rate_per_second": {"r²SCAN": 8.9, "HSE06": 10.8, "HSE06, relaxed": 10.6}, "range_in_decades": 1.9, "H's_rate_over_D's": 1.0}, "250 °C": {"prefactor_THz": 0.82, "log10_of_the_rate_per_second": {"r²SCAN": 9.9}, "H's_rate_over_D's": 1.0}, "400 °C": {"prefactor_THz": 0.97, "log10_of_the_rate_per_second": {"r²SCAN": 10.4}, "H's_rate_over_D's": 1.0}}, "notes": ["No rate is given where the highest saddle counted, with its zero-point energy, is under 2kT, or where it would pass kT/h, as the theory then fails."]}, {"hop": "from H on metal to a hydroxyl", "saddles_on_the_way": 3, "H_moves_Å": [2.44], "film's_change": {"furthest_move": "O by 0.56 Å", "move_over_0.5_Å": "1 O", "bonds_made": "2 Zn–O"}, "saddle": {"its_unstable_mode_moves_most": "H", "hydrogen": [{"nearest_O_Å": 1.413, "next_O_Å": 2.57, "between_those_O_Å": 2.96, "nearest_O's_metals": "Sn at 1.98 Å (5 O), Zn at 2.08 Å (4 O), Zn at 2.09 Å (4 O)", "its_metals": "Zn at 1.76 Å (3 O)", "Bader_charge_e": 0.01}], "atoms_within_3.5_Å_of_the_moving_H_xyz": "H 0.00 0.00 0.00; O -0.59 -0.18 -1.27; Zn 0.11 1.55 0.82; O -2.01 1.41 0.78; O 0.92 2.21 -1.00; Zn -0.69 -1.91 1.76; Sn 0.50 0.87 -2.54; Zn -2.42 0.82 -1.13; O -0.78 -0.36 2.84; Zn -1.47 -2.05 -1.61; O -0.98 -2.84 0.05; O 2.94 -1.15 -0.33; Zn 2.54 -1.36 1.48; O 1.09 -2.75 1.68", "imaginary_wavenumber_cm⁻¹": 1401}, "end": {"hydrogen_is": "a hydroxyl", "hydrogen": [{"nearest_O_Å": 0.967, "next_O_Å": 2.05, "between_those_O_Å": 2.68, "nearest_O's_metals": "Zn at 1.98 Å (4 O), Zn at 2.04 Å (4 O), Sn at 2.42 Å (4 O)", "Bader_charge_e": 0.57}], "trapped_electrons": {"of_the_highest_filled_level": "Sn with 4 O has 34% (and gains 0.96 e)"}}, "end_over_the_start_eV": {"r²SCAN": -1.21, "HSE06": -1.46, "DD-PBE0": -1.49, "HISS": -1.59, "HSE06, relaxed": -1.45}, "barrier_eV": {"HISS": 2.0}, "barrier's_range_across_methods": {"eV": 0.63, "percent_of_their_mean": 38}, "zero-point_change_eV": -0.12, "rates": {"100 °C": {"prefactor_THz": 8100.0, "log10_of_the_rate_per_second": {"DD-PBE0": -7.2}, "H's_rate_over_D's": 5.8}, "250 °C": {"prefactor_THz": 1500.0, "log10_of_the_rate_per_second": {"DD-PBE0": -1.3}, "H's_rate_over_D's": 2.4}, "400 °C": {"prefactor_THz": 820.0, "log10_of_the_rate_per_second": {"DD-PBE0": 2.1}, "H's_rate_over_D's": 1.9}}, "notes": ["At the saddle, in r²SCAN, HSE06, HISS and relaxed HSE06, the highest filled level lies over the conduction edge or within 0.3 eV of it, so in a larger cell the band may take its electrons."]}]}], "note_on_the_runs": "A run of rough relaxations has up to four, with the time of all and the steps of the longest.", "run_times": ["rough r²SCAN relaxations of a search, in our DFT code, 28 runs (166 atoms): 215 to 2,380 s each on 4 vCPUs (AMD EPYC, AMD EPYC 9755, Intel Xeon).", "rough r²SCAN bands, with their saddles and descents, in our DFT code, 73 runs (166 atoms): 211 to 6,388 s each on 4 vCPUs (AMD EPYC, AMD EPYC 9755, Intel Xeon).", "r²SCAN saddle search and single point, in our DFT code, 6 runs (166 atoms): 239 to 365 s each on 8 vCPUs (AMD EPYC, Intel Xeon).", "single points in HSE06, DD-PBE0, HISS, with the search for lower states, in our DFT code, 10 runs (166 atoms): 40 to 158 s each on one H100.", "HSE06 saddle search and single point, in our DFT code, 5 runs (166 atoms): 30 to 49 s each on one H100.", "r²SCAN relaxation and single point, in our DFT code, 5 runs (166 atoms): 157 to 356 s each on 8 vCPUs (AMD EPYC, Intel Xeon).", "HSE06 relaxation and single point, in our DFT code, 5 runs (166 atoms): 22 to 27 s each on one H100.", "the whole cell's rough r²SCAN force constants, by finite differences, in our DFT code, 7 runs (166 atoms): 176 to 258 s each on one H100.", "single point with r²SCAN, then the RPA, in our DFT code, 4 runs (166 atoms): 85 to 91 s each on one H100."]}